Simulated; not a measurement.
{"formula": "Sr3Cu4Si4", "space_group": "Immm", "property": "electric field gradients and quadrupole couplings", "method": {"name": "r²SCAN", "program": "dft", "known_error": "In our tests on 74 crystals, 83 quadrupole couplings of various elements lay typically 10% from the measured ones, and within 25% four times in five, though small ones can be far off."}, "notes": ["The gradients are for atoms at rest. Vzz is the tensor's principal value of largest size. A coupling is the size of eQVzz/h, for the isotope's tabulated quadrupole moment Q (Stone, IAEA, INDC(NDS)-0833, 2021). A site's number counts its element's sites in the structure's order."], "caution": "Some of these results are doubtful; see the notes after them.", "values": {"sites": {"Sr1": {"Vzz_1e21_V_per_m2": -2.3, "asymmetry": 0.86, "isotope": "87Sr", "quadrupole_coupling_size_MHz": 17.0, "highest_NQR_line_MHz": 2.65}, "Sr2": {"Vzz_1e21_V_per_m2": -1.58, "asymmetry": 0.91, "isotope": "87Sr", "quadrupole_coupling_size_MHz": 11.7, "highest_NQR_line_MHz": 1.81}, "Cu1": {"Vzz_1e21_V_per_m2": -0.49, "asymmetry": 0.89, "Vzz_axis": "along a", "isotope": "63Cu", "quadrupole_coupling_size_MHz": 2.62, "highest_NQR_line_MHz": 1.48}, "Cu2": {"Vzz_1e21_V_per_m2": 7.03, "asymmetry": 0.16, "Vzz_axis": "along b", "isotope": "63Cu", "quadrupole_coupling_size_MHz": 37.4, "highest_NQR_line_MHz": 18.8}, "Si1": {"Vzz_1e21_V_per_m2": -1.02, "asymmetry": 0.33}, "Si2": {"Vzz_1e21_V_per_m2": null}}}, "structure": {"cell": {"a": 4.201, "b": 4.368, "c": 23.906}, "sites": [["Sr", "2a", 0, 0, 0], ["Sr", "4j", 0.5, 0, 0.1503], ["Cu", "4i", 0, 0, 0.2493], ["Cu", "4j", 0.5, 0, 0.401], ["Si", "4i", 0, 0, 0.4501], ["Si", "4j", 0.5, 0, 0.2999]], "relaxed_in": "r²SCAN", "starting_structure": "a calculated one from the Alexandria database"}, "ground_state": {"method": "r²SCAN", "program": "dft", "energy_above_hull_meV_per_atom": 42, "magnetic_order": "none"}, "notes_on_the_results": {"notes": ["In 10²¹ V/m², Vzz comes out as +0.21 (asymmetry 0.53) at Si2. That isn't given as a value, since it changes much with the k-points.", "At Cu1, a coarser mesh of k-points changes the gradient by 20%.", "By Löwdin's projections, Cu1's d orbitals hold 9.69 electrons, and dxy + dx²−y² − (dxz + dyz)/2 − dz² is +0.01, with z along the axis of Vzz; Cu2's d orbitals hold 9.71 electrons, and dxy + dx²−y² − (dxz + dyz)/2 − dz² is −0.06, with z along the axis of Vzz. These counts move charge from anions to cations, so they compare only between sites with like neighbours, and to about 0.03 electron. A positive imbalance makes Vzz more positive, but uneven p orbitals, which aren't counted, often outweigh it.", "At Sr1, Sr2 and Si1, a coarser mesh of k-points may change the gradient by up to a quarter, or by 0.04 × 10²¹ V/m² where it is small.", "Where the asymmetry is near 1, Vzz's sign and axis say little."]}, "run_times": {"this_property": ["r²SCAN single point with electric field gradients, 2 runs (11 atoms): 11 s (480 k-points) and 17 s (880 k-points) on 16 vCPUs (AMD EPYC).", "r²SCAN single point (11 atoms, 480 k-points): 18 s on 16 vCPUs (AMD EPYC).", "Together these used 12 vCPU-minutes."]}}